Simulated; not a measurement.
{"formula": "BeZnSn2As4", "space_group": "I-42m", "property": "surface energy and band edges", "of": {"face": "(1 0 1)", "termination": "half a plane of Zn, with As at 0.81 Å beneath it as cut"}, "method": {"name": "r²SCAN on a slab, with HSE06 for the band edges that are marked so", "program": "dft", "known_error": "In our tests on ten faces, ionisation energies were on average 0.4 eV off in HSE06 and 0.8 in r²SCAN, and up to 1.1 and 1.7 too low (MgO), and seven faces' affinities 0.3 and 0.4 eV off on average, and up to 0.9 and 1.2; the surface energy is untested."}, "notes": ["The band edges are the crystal's own, and leave out the face's states in the gap.", "The cut leaves half of one plane on each side, and a face that ends in a whole plane can have very different values.", "The cut breaks 5.4 Sn–As (2.62 Å) and 5.4 Zn–As (2.47 Å) bonds per nm², for the two new faces together.", "The slab is bare and stoichiometric. A learned potential (PET-OMat) chose its cut and starting positions, from which r²SCAN relaxed it, with its middle held. A reconstruction may have been missed.", "The remaining notes are on the crystal's structure and ground state.", "With spin–orbit coupling a gap in r²SCAN is usually too narrow, so it needn't be nearer the real one than the gap without."], "caution": "Some of these results are doubtful; see the notes after them.", "structure": {"cell": {"a": 5.781, "c": 11.359}, "sites": [["Be", "2a", 0, 0, 0], ["Zn", "2b", 0, 0, 0.5], ["Sn", "4d", 0, 0.5, 0.25], ["As", "8i", 0.2364, 0.2364, 0.1066]], "relaxed_in": "r²SCAN", "starting_structure": "a calculated one from the Alexandria database", "slab": {"atoms": 64, "thickness_A": 20.6, "surface_cell": {"a": 5.78, "b": 12.75, "gamma": 90.0}}}, "values": {"surface_energy_J_per_m2": 1.0, "ionisation_energy_eV": 4.91, "electron_affinity_eV": 4.44, "ionisation_energy_hse06_eV": 5.05, "electron_affinity_hse06_eV": 4.25, "gap_at_face_eV": 0.35, "empty_surface_states_below_conduction_bottom_eV": 0.12, "tensile_surface_stress_averaged_over_directions_N_per_m": 1.5, "outer_atoms_move_out_from_slab_middle_A": {"Zn": -0.91}}, "ground_state": {"method": "r²SCAN", "program": "dft", "energy_above_hull_meV_per_atom": 4, "magnetic_order": "none"}, "notes_on_the_results": {"notes": ["Relaxing moves Zn atoms by up to 1.0 Å, so the values are of a face that has rearranged, and may no longer end as it was cut.", "The values leave out spin–orbit coupling, which takes the crystal's gap from 0.48 to 0.37 eV, and can move both band edges.", "Another cut of this face gives 0.85 J/m², as the mean of its two sides.", "Another cut of this face, which the learned potential puts about as low or lower, wasn't calculated to the end or failed a check.", "The remaining notes are on the crystal's structure and ground state.", "In r²SCAN, a gap as narrow as this crystal's is often half the real one, or less."]}, "run_times": {"this_property": ["The learned potential PET-OMat, first guess at the structure, which DFT may not use (8 atoms): 10 s on 4 vCPUs (Intel Xeon).", "The learned potential PET-OMat, screening and relaxations of candidate slabs, 4 runs (at most 128 atoms): from 54 s (1 face) to 4.4 min (13 faces) on 16 vCPUs, summing to 7.8 min.", "r²SCAN single point, 34 runs: from 14 s (16 atoms, 135 k-points) to 5.8 min (128 atoms, 21 k-points, cell with vacuum) on 16 vCPUs (AMD EPYC), summing to 53 min.", "r²SCAN single point, 10 runs: from 17 s (8 atoms, 175 k-points) to 2.4 min (8 atoms, 1,040 k-points) on 4 vCPUs (AMD EPYC), summing to 7.7 min.", "r²SCAN relaxation in a fixed cell, 12 runs (cell with vacuum): from 32 s (24 atoms, 16 k-points, 6 steps) to 4.9 min (80 atoms, 18 k-points, 7 steps) on 16 vCPUs (AMD EPYC), summing to 22 min.", "r²SCAN single point with band energies, 3 runs (64 atoms, cell with vacuum): from 1.9 min (16 k-points, bands at 16 k-points) to 2.7 min (15 k-points, bands at 17 k-points) on 16 vCPUs (AMD EPYC), summing to 6.9 min.", "r²SCAN single point with band energies, 2 runs (8 atoms, bands at 1 k-point): 7 s (75 k-points) and 9 s (5×5×5 k-mesh) on 4 vCPUs (AMD EPYC).", "HSE06 single point with band energies (8 atoms, 75 k-points, bands at 2 k-points): 17 s on 16 vCPUs (AMD EPYC).", "HSE06 single point, 5 runs (cell with vacuum): from 75 s (24 atoms, 9 k-points) to 5.0 min (48 atoms, 6 k-points) on 16 vCPUs (AMD EPYC), summing to 15 min.", "Together these used 28 vCPU-hours.", "These runs were for 8 cuts of its faces together."]}}